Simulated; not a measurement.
{"material": "BaZr₀.₅Ti₀.₅O₃/PbSnO₃ on PbSnO₃(001)", "family": "junctions of perovskite oxides", "design": {"substrate": "PbSnO3", "face": "001", "first": "BaZr0.5Ti0.5O3", "second": "PbSnO3"}, "junction": "BaZr₀.₅Ti₀.₅O₃/PbSnO₃ on PbSnO₃(001)", "structure": "perovskite", "substrate": "PbSnO₃", "face": "(001)", "method": {"program": "dft", "version": "0.2.0 for most permittivities and relaxations of superlattices", "settings": "PAW at 520 eV. Each layer is relaxed in r²SCAN as a strained bulk crystal. Its band edges are those of a dielectric-dependent hybrid, which is PBE0 with its share of exact exchange set once to the inverse of the layer's electronic permittivity in r²SCAN. r²SCAN adds the shifts from a finer k-mesh and from spin–orbit coupling. The potentials at the atoms of an r²SCAN superlattice line up the two layers, whose middles are held while the interfaces relax, and the barriers are the mean of its two interfaces'."}, "check_against_measurements": {"summary": "The barrier for holes was compared with five measured junctions (Schafranek et al., 2011; Treske et al., 2015; Baniecki et al., 2017; Kim et al., 2019; Hoffmann et al., 2026), which are too few for a verdict. Two of the five are photoemission values that their authors think 0.3 and 0.4 eV too small, and two more junctions were left out since laboratories disagree. Its mean error was 0.58 eV in a value, more than the measured values' mean size of 0.34 eV, and 0.43 eV in a change between two junctions, which beats predicting no change (0.73 eV) only through one of the five. Two barriers calculated as 1.1 eV were measured as 0.16 and 0.30 eV, and one calculated as −0.54 eV as 0.15 eV. HSE06, which hadn't been chosen beforehand, did better on the same five, with 0.37 eV in a value and 0.16 eV in a change. The barrier for electrons did worse than predicting no change, with a mean error of 1.2 eV on six junctions, whose values were derived from valence offsets and gaps, or from tunnelling fits that their authors call underestimates (Kim et al., 2017 and 2019; Cho et al., 2021). Alloys and the gaps are unchecked.", "properties": {"barrier for holes": {"bar": "missed, with too few cases, an error in a change of 0.43 eV, against a bar of 0.35 and 0.73 for predicting no change, and an error in a value of 0.58 eV, against a bar of 0.17", "least_change_taken_as_resolved": "0.75 eV"}}, "failed": {"barrier for electrons": "an error in a change of 0.83 eV, against a bar of 0.13 and 0.27 for predicting no change"}}, "warnings": "An alloy is one small ordered cell, the interfaces are undoped, and the atoms don't vibrate. Whether a layer could be grown, or would relax its strain, separate or take another structure, is untested. Each bulk layer keeps a centre of inversion, so a ferroelectric is calculated unpolarised. The superlattice's free planes can polarise. In five junctions with a titanate, barring their moves in the plane changed the r²SCAN line-up by up to 0.05 eV. Relaxed in the DFT code's r²SCAN, eleven alloys' lattice constants lay from 0.1% below to 0.8% above the interpolated ones, so an alloy's strains can be out by that much. Two B cations in equal amounts are in rock-salt order, whose gap may be far from a random alloy's. The layers share an AO plane at one interface and a BO₂ plane at the other, and the barriers are the mean of the two. Those planes leave no charge even where the cations' valences differ, so any electron gas is left out.", "definitions": "The barrier for electrons is the second layer's conduction edge less the first's, and that for holes is the first's valence edge less the second's. Of the four methods, the last is the result, and the only one that the check against measurements speaks of. The substrate only sets the lattice in the plane. Strain is positive under tension, against a lattice that in an alloy is interpolated linearly between calculated ones.", "barriers_from_the_first_layer_into_the_second_eV": {"r²SCAN": {"electrons": -0.289, "holes": -0.331}, "HSE06": {"electrons": -0.495, "holes": -0.499}, "dielectric-dependent hybrid": {"electrons": -0.539, "holes": -0.552}, "that hybrid with spin–orbit coupling": {"electrons": -0.559, "holes": -0.536}}, "calculated_alignment": "straddling (type I)", "layers": [{"material": "BaZr₀.₅Ti₀.₅O₃", "is_an_ordered_model_of_an_alloy": true, "strains_along_the_cell_vectors_in_the_plane_percent": [-0.67, -0.67], "principal_strains_in_the_plane_percent": [-0.67, -0.67], "strain_along_the_growth_percent": 0.25, "mean_bonds_A": {"Zr–O": 2.102, "Ti–O": 1.982}, "mean_B_O_B_angles_degrees": {"in the plane": 180.0, "across the plane": 180.0}, "electronic_permittivity_r2scan": 5.12, "share_of_exact_exchange": 0.195, "orbitals_of_the_edges_r2scan": {"valence": {"O 2p": 1.0}, "conduction": {"O 2p": 0.012, "Zr 4d": 0.318, "Ti 3d": 0.669}}, "gap_eV": {"r²SCAN": 2.811, "HSE06": 3.873, "dielectric-dependent hybrid": 4.112, "that hybrid with spin–orbit coupling": 4.097}, "structure_before_relaxing_A": {"symbols": ["O", "O", "O", "O", "O", "O", "O", "O", "O", "O", "O", "O", "Zr", "Ti", "Ti", "Zr", "Ba", "Ba", "Ba", "Ba"], "cell": [[5.759, 0.0, 0.0], [0.0, 5.759, 0.0], [0.0, 0.0, 8.232269]], "positions": [[1.295775, 1.583725, -0.205822], [4.175275, 1.295775, 0.205822], [1.583725, 4.463225, -0.205822], [4.463225, 4.175275, 0.205822], [0.287929, 0.0, 2.058067], [2.591571, 2.8795, 2.058067], [1.295775, 1.583725, 4.321957], [4.175275, 1.295775, 3.910313], [1.583725, 4.463225, 4.321957], [4.463225, 4.175275, 3.910313], [-0.287929, 0.0, 6.174202], [3.167429, 2.8795, 6.174202], [0.0, 0.0, 0.0], [2.8795, 2.8795, 0.0], [0.0, 0.0, 4.116135], [2.8795, 2.8795, 4.116135], [2.8795, 0.0, 2.058067], [0.0, 2.8795, 2.058067], [2.8795, 0.0, 6.174202], [0.0, 2.8795, 6.174202]]}, "structure_after_relaxing_A": {"symbols": ["O", "O", "O", "O", "O", "O", "O", "O", "O", "O", "O", "O", "Zr", "Ti", "Ti", "Zr", "Ba", "Ba", "Ba", "Ba"], "cell": [[5.759, 0.0, 0.0], [0.0, 5.759, 0.0], [0.000239, 0.0, 8.219831]], "positions": [[1.482975, 1.482842, 8.219281], [4.276178, 1.482763, 0.000593], [1.483061, 4.276237, 8.219238], [4.276263, 4.276158, 0.00055], [0.000936, 0.000133, 2.113121], [2.878683, 2.879633, 1.996794], [1.396797, 1.396737, 4.110508], [4.362356, 1.396658, 4.109366], [1.396882, 4.362342, 4.110465], [4.362442, 4.362263, 4.109323], [5.758302, -0.000133, 6.10671], [2.880556, 2.879367, 6.223037], [0.0, 0.0, 0.0], [2.8795, 2.8795, -0.0], [0.000119, 0.0, 4.109915], [2.879619, 2.8795, 4.109915], [2.879595, 2.8e-05, 2.054914], [2.5e-05, 2.879528, 2.055002], [2.879644, -2.8e-05, 6.164917], [0.000214, 2.879472, 6.164829]]}}, {"material": "PbSnO₃", "is_an_ordered_model_of_an_alloy": false, "strains_along_the_cell_vectors_in_the_plane_percent": [0.0, 0.0], "principal_strains_in_the_plane_percent": [0.0, 0.0], "strain_along_the_growth_percent": -0.24, "mean_bonds_A": {"Sn–O": 2.066}, "mean_B_O_B_angles_degrees": {"in the plane": 160.4, "across the plane": 159.3}, "electronic_permittivity_r2scan": 5.58, "share_of_exact_exchange": 0.179, "orbitals_of_the_edges_r2scan": {"valence": {"O 2p": 0.794, "Pb 6s": 0.194, "Pb 6p": 0.005}, "conduction": {"O 2s": 0.125, "O 2p": 0.263, "Sn 5s": 0.56, "Pb 6s": 0.045, "Pb 6p": 0.006}}, "gap_eV": {"r²SCAN": 2.191, "HSE06": 2.878, "dielectric-dependent hybrid": 3.022, "that hybrid with spin–orbit coupling": 3.003}, "structure_before_relaxing_A": {"symbols": ["O", "O", "O", "O", "O", "O", "O", "O", "O", "O", "O", "O", "Sn", "Sn", "Sn", "Sn", "Pb", "Pb", "Pb", "Pb"], "cell": [[5.759, 0.0, 0.0], [0.0, 5.759, 0.0], [0.0, 0.0, 8.144]], "positions": [[1.295775, 1.583725, -0.203611], [4.175275, 1.295775, 0.203611], [1.583725, 4.463225, -0.203611], [4.463225, 4.175275, 0.203611], [0.287934, 0.0, 2.036], [2.591566, 2.8795, 2.036], [1.295775, 1.583725, 4.275611], [4.175275, 1.295775, 3.868389], [1.583725, 4.463225, 4.275611], [4.463225, 4.175275, 3.868389], [-0.287934, 0.0, 6.108], [3.167434, 2.8795, 6.108], [0.0, 0.0, 0.0], [2.8795, 2.8795, 0.0], [0.0, 0.0, 4.072], [2.8795, 2.8795, 4.072], [2.8795, 0.0, 2.036], [0.0, 2.8795, 2.036], [2.8795, 0.0, 6.108], [0.0, 2.8795, 6.108]]}, "structure_after_relaxing_A": {"symbols": ["O", "O", "O", "O", "O", "O", "O", "O", "O", "O", "O", "O", "Sn", "Sn", "Sn", "Sn", "Pb", "Pb", "Pb", "Pb"], "cell": [[5.759, 0.0, 0.0], [0.0, 5.759, 0.0], [0.0, 0.0, 8.124748]], "positions": [[1.300225, 1.57681, 7.831419], [4.179725, 1.30269, 0.293329], [1.579275, 4.45631, 7.831419], [4.458775, 4.18219, 0.293329], [0.369822, 0.029134, 2.031187], [2.509678, 2.908634, 2.031187], [1.300225, 1.57681, 4.355703], [4.179725, 1.30269, 3.769045], [1.579275, 4.45631, 4.355703], [4.458775, 4.18219, 3.769045], [5.389178, -0.029134, 6.093561], [3.249322, 2.850366, 6.093561], [0.0, -0.0, 0.0], [2.8795, 2.8795, 0.0], [0.0, -0.0, 4.062374], [2.8795, 2.8795, 4.062374], [2.92934, -0.06949, 2.031187], [-0.04984, 2.81001, 2.031187], [2.82966, 0.06949, 6.093561], [0.04984, 2.94899, 6.093561]]}}], "superlattice": {"thicknesses_A": {"BaZr₀.₅Ti₀.₅O₃": 22.6, "PbSnO₃": 26.4}, "atoms_held": [1, 3, 6, 8, 11, 14, 17, 20, 23, 26, 29, 31, 34, 36, 39, 42, 45, 48, 51, 53, 56, 59, 63, 66, 70, 73, 76, 79, 82, 85, 89, 92, 95, 98, 102, 105, 108, 111, 115, 118], "structure_before_relaxing_A": {"symbols": ["O", "O", "O", "O", "O", "O", "O", "O", "O", "O", "O", "O", "O", "O", "O", "O", "O", "O", "O", "O", "O", "O", "O", "O", "O", "O", "O", "O", "O", "O", "O", "O", "O", "Zr", "Zr", "Zr", "Ti", "Ti", "Ti", "Ti", "Ti", "Zr", "Zr", "Zr", "Ba", "Ba", "Ba", "Ba", "Ba", "Ba", "Ba", "Ba", "Ba", "Ba", "Ba", "O", "O", "O", "O", "O", "O", "O", "O", "O", "O", "O", "O", "O", "O", "O", "O", "O", "O", "O", "O", "O", "O", "O", "O", "O", "O", "O", "O", "O", "O", "O", "O", "O", "O", "O", "O", "O", "O", "O", "Sn", "Sn", "Sn", "Sn", "Sn", "Sn", "Sn", "Sn", "Sn", "Sn", "Sn", "Sn", "Sn", "Pb", "Pb", "Pb", "Pb", "Pb", "Pb", "Pb", "Pb", "Pb", "Pb", "Pb", "Pb", "Pb"], "cell": [[5.759, 0.0, 0.0], [0.0, 5.759, 0.0], [0.000657, 0.0, 49.009966]], "positions": [[1.483393, 1.482842, 49.009416], [1.482975, 1.482842, 8.219281], [1.483214, 1.482842, 16.439112], [4.276417, 1.482763, 8.220424], [4.276656, 1.482763, 16.440255], [1.483479, 4.276237, 49.009373], [1.483061, 4.276237, 8.219238], [1.4833, 4.276237, 16.439069], [4.276502, 4.276158, 8.220381], [4.276741, 4.276158, 16.440212], [0.000936, 0.000133, 2.113121], [0.001175, 0.000133, 10.332952], [0.001414, 0.000133, 18.552783], [2.878683, 2.879633, 1.996794], [2.878922, 2.879633, 10.216625], [2.879161, 2.879633, 18.436456], [1.396797, 1.396737, 4.110508], [1.397036, 1.396737, 12.330339], [1.397275, 1.396737, 20.55017], [4.362356, 1.396658, 4.109366], [4.362595, 1.396658, 12.329197], [4.362834, 1.396658, 20.549028], [1.396882, 4.362342, 4.110465], [1.397121, 4.362342, 12.330296], [1.39736, 4.362342, 20.550127], [4.362442, 4.362263, 4.109323], [4.362681, 4.362263, 12.329154], [4.36292, 4.362263, 20.548985], [5.758302, 5.758867, 6.10671], [5.758541, 5.758867, 14.326541], [2.880556, 2.879367, 6.223037], [2.880795, 2.879367, 14.442868], [2.881034, 2.879367, 22.662699], [0.0, 0.0, 0.0], [0.000239, 0.0, 8.219831], [0.000478, 0.0, 16.439662], [2.879739, 2.8795, 8.219831], [2.879978, 2.8795, 16.439662], [0.000119, 0.0, 4.109915], [0.000358, 0.0, 12.329746], [0.000597, 0.0, 20.549577], [2.879619, 2.8795, 4.109915], [2.879858, 2.8795, 12.329746], [2.880097, 2.8795, 20.549577], [2.879595, 2.8e-05, 2.054914], [2.879834, 2.8e-05, 10.274745], [2.880073, 2.8e-05, 18.494576], [5.759025, 2.879528, 2.055002], [0.000264, 2.879528, 10.274833], [0.000503, 2.879528, 18.494664], [2.879644, 5.758972, 6.164917], [2.879883, 5.758972, 14.384748], [0.000214, 2.879472, 6.164829], [0.000453, 2.879472, 14.38466], [0.000692, 2.879472, 22.604491], [1.300882, 1.57681, 24.342393], [1.300882, 1.57681, 32.467141], [1.300882, 1.57681, 40.591889], [4.180382, 1.30269, 24.929051], [4.180382, 1.30269, 33.053799], [4.180382, 1.30269, 41.178547], [4.179725, 1.30269, 0.293329], [1.579932, 4.45631, 24.342393], [1.579932, 4.45631, 32.467141], [1.579932, 4.45631, 40.591889], [4.459432, 4.18219, 24.929051], [4.459432, 4.18219, 33.053799], [4.459432, 4.18219, 41.178547], [4.458775, 4.18219, 0.293329], [0.370479, 0.029134, 26.666909], [0.370479, 0.029134, 34.791657], [0.370479, 0.029134, 42.916405], [2.510335, 2.908634, 26.666909], [2.510335, 2.908634, 34.791657], [2.510335, 2.908634, 42.916405], [1.300882, 1.57681, 28.991425], [1.300882, 1.57681, 37.116173], [1.300882, 1.57681, 45.240921], [4.180382, 1.30269, 28.404767], [4.180382, 1.30269, 36.529515], [4.180382, 1.30269, 44.654263], [1.579932, 4.45631, 28.991425], [1.579932, 4.45631, 37.116173], [1.579932, 4.45631, 45.240921], [4.459432, 4.18219, 28.404767], [4.459432, 4.18219, 36.529515], [4.459432, 4.18219, 44.654263], [5.389835, 5.729866, 22.604535], [5.389835, 5.729866, 30.729283], [5.389835, 5.729866, 38.854031], [5.389835, 5.729866, 46.978779], [3.249979, 2.850366, 30.729283], [3.249979, 2.850366, 38.854031], [3.249979, 2.850366, 46.978779], [0.000657, 0.0, 24.635722], [0.000657, 0.0, 32.76047], [0.000657, 0.0, 40.885218], [2.880157, 2.8795, 24.635722], [2.880157, 2.8795, 32.76047], [2.880157, 2.8795, 40.885218], [2.8795, 2.8795, 0.0], [0.000657, 0.0, 28.698096], [0.000657, 0.0, 36.822844], [0.000657, 0.0, 44.947592], [2.880157, 2.8795, 28.698096], [2.880157, 2.8795, 36.822844], [2.880157, 2.8795, 44.947592], [2.929997, 5.68951, 26.666909], [2.929997, 5.68951, 34.791657], [2.929997, 5.68951, 42.916405], [5.709817, 2.81001, 26.666909], [5.709817, 2.81001, 34.791657], [5.709817, 2.81001, 42.916405], [2.830317, 0.06949, 22.604535], [2.830317, 0.06949, 30.729283], [2.830317, 0.06949, 38.854031], [2.830317, 0.06949, 46.978779], [0.050497, 2.94899, 30.729283], [0.050497, 2.94899, 38.854031], [0.050497, 2.94899, 46.978779]]}, "structure_after_relaxing_A": {"symbols": ["O", "O", "O", "O", "O", "O", "O", "O", "O", "O", "O", "O", "O", "O", "O", "O", "O", "O", "O", "O", "O", "O", "O", "O", "O", "O", "O", "O", "O", "O", "O", "O", "O", "Zr", "Zr", "Zr", "Ti", "Ti", "Ti", "Ti", "Ti", "Zr", "Zr", "Zr", "Ba", "Ba", "Ba", "Ba", "Ba", "Ba", "Ba", "Ba", "Ba", "Ba", "Ba", "O", "O", "O", "O", "O", "O", "O", "O", "O", "O", "O", "O", "O", "O", "O", "O", "O", "O", "O", "O", "O", "O", "O", "O", "O", "O", "O", "O", "O", "O", "O", "O", "O", "O", "O", "O", "O", "O", "O", "Sn", "Sn", "Sn", "Sn", "Sn", "Sn", "Sn", "Sn", "Sn", "Sn", "Sn", "Sn", "Sn", "Pb", "Pb", "Pb", "Pb", "Pb", "Pb", "Pb", "Pb", "Pb", "Pb", "Pb", "Pb", "Pb"], "cell": [[5.759, 0.0, 0.0], [0.0, 5.759, 0.0], [0.000657, 0.0, 49.009966]], "positions": [[1.536559, 1.379889, 48.913018], [1.482975, 1.482842, 8.219281], [1.480485, 1.482824, 16.424729], [4.276417, 1.482763, 8.220424], [4.275923, 1.482821, 16.443319], [1.386371, 4.243051, 48.910082], [1.483061, 4.276237, 8.219238], [1.481044, 4.277036, 16.422087], [4.276502, 4.276158, 8.220381], [4.275384, 4.276999, 16.440466], [0.070643, 0.002883, 2.137671], [0.001175, 0.000133, 10.332952], [0.022769, -0.00628, 18.546817], [2.794802, 2.886155, 2.070592], [2.878922, 2.879633, 10.216625], [2.84788, 2.882091, 18.421492], [1.38784, 1.407351, 4.166118], [1.397036, 1.396737, 12.330339], [1.37188, 1.390352, 20.543825], [4.356114, 1.397686, 4.111592], [4.362595, 1.396658, 12.329197], [4.348542, 1.39462, 20.467278], [1.400575, 4.375826, 4.168201], [1.397121, 4.362342, 12.330296], [1.36181, 4.348666, 20.56271], [4.366144, 4.363115, 4.112427], [4.362681, 4.362263, 12.329154], [4.341959, 4.360577, 20.484966], [5.742918, 5.763152, 6.123043], [5.758541, 5.758867, 14.326541], [2.889325, 2.881544, 6.24419], [2.880795, 2.879367, 14.442868], [2.989758, 2.749075, 22.601901], [-0.002893, 0.016822, 0.002504], [0.000239, 0.0, 8.219831], [0.001241, 0.002652, 16.42818], [2.879739, 2.8795, 8.219831], [2.874283, 2.883942, 16.428244], [0.016852, 0.009482, 4.12295], [0.000358, 0.0, 12.329746], [0.02319, 0.020657, 20.518725], [2.879845, 2.888369, 4.144461], [2.879858, 2.8795, 12.329746], [2.895816, 2.907842, 20.520003], [2.890429, 0.013926, 2.10125], [2.879834, 2.8e-05, 10.274745], [2.885193, 0.011169, 18.490366], [5.756439, 2.897768, 2.103661], [0.000264, 2.879528, 10.274833], [-0.002813, 2.885208, 18.474258], [2.883851, 5.763335, 6.180968], [2.879883, 5.758972, 14.384748], [-0.000238, 2.883143, 6.181291], [0.000453, 2.879472, 14.38466], [0.02884, 2.913441, 22.542148], [1.24353, 1.626695, 24.57805], [1.300882, 1.57681, 32.467141], [1.301767, 1.572213, 40.5999], [4.106391, 1.196565, 24.734067], [4.180382, 1.30269, 33.053799], [4.175775, 1.295173, 41.159008], [4.382017, 1.521498, 0.126859], [1.666998, 4.518129, 24.407518], [1.579932, 4.45631, 32.467141], [1.579078, 4.45224, 40.596472], [4.534111, 4.099193, 24.773418], [4.459432, 4.18219, 33.053799], [4.465732, 4.173672, 41.158445], [4.252299, 4.377239, 0.11287], [0.313618, -0.175906, 26.667907], [0.370479, 0.029134, 34.791657], [0.35404, 0.025091, 42.894715], [2.589394, 3.028588, 26.678227], [2.510335, 2.908634, 34.791657], [2.527484, 2.907002, 42.894456], [1.275122, 1.604753, 28.914803], [1.300882, 1.57681, 37.116173], [1.211956, 1.657471, 45.149159], [4.141242, 1.258983, 28.432754], [4.180382, 1.30269, 36.529515], [4.078846, 1.189959, 44.71425], [1.609849, 4.480459, 28.972388], [1.579932, 4.45631, 37.116173], [1.679371, 4.539365, 45.151358], [4.510744, 4.13227, 28.491443], [4.459432, 4.18219, 36.529515], [4.567475, 4.059746, 44.734674], [5.547708, 5.776801, 22.548719], [5.400154, 5.722689, 30.733799], [5.389835, 5.729866, 38.854031], [5.482283, 5.700745, 46.921209], [3.245966, 2.835762, 30.737557], [3.249979, 2.850366, 38.854031], [3.197942, 2.765672, 46.933188], [0.034807, -0.005242, 24.616561], [0.000657, 0.0, 32.76047], [-0.008796, -0.00471, 40.868422], [2.874774, 2.864856, 24.647091], [2.880157, 2.8795, 32.76047], [2.889377, 2.876267, 40.86941], [2.888927, 2.894533, -0.010426], [-0.013784, 0.012224, 28.703065], [0.000657, 0.0, 36.822844], [0.016469, -0.007159, 44.914155], [2.899464, 2.871408, 28.712205], [2.880157, 2.8795, 36.822844], [2.864583, 2.875977, 44.917501], [2.847652, 5.637155, 26.627829], [2.929997, 5.68951, 34.791657], [2.892151, 5.678087, 42.894273], [5.767691, 2.94161, 26.672192], [5.709817, 2.81001, 34.791657], [5.744647, 2.791495, 42.894826], [3.047853, 0.119898, 22.562231], [2.839303, 0.073104, 30.723158], [2.830317, 0.06949, 38.854031], [2.928044, 0.136667, 46.954883], [0.040343, 2.975488, 30.71548], [0.050497, 2.94899, 38.854031], [-0.051791, 2.991532, 46.952576]]}}, "run_times": ["r²SCAN relaxation of a strained layer in the DFT code, 4 runs (20 atoms): 43 to 75 s each on 16 vCPUs (AMD EPYC, Intel Xeon).", "r²SCAN bands and permittivity of a strained layer in the DFT code, 2 runs (20 atoms): 113 to 135 s each on 16 vCPUs (AMD EPYC).", "r²SCAN, HSE06, dielectric-dependent hybrid and spin–orbit levels of a strained layer in the DFT code, 2 runs (20 atoms): 129 to 162 s each on 16 vCPUs (AMD EPYC).", "r²SCAN relaxation of the superlattice (120 atoms): 639 s on 16 vCPUs (Intel Xeon)."]}